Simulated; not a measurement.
{"formula": "SrSc4In5", "space_group": "P4/mmm", "property": "relaxed structure and formation energy", "method": {"name": "r²SCAN", "program": "dft", "known_error": "On alloys and other crystals with few anions or none in our tests, it missed measured formation enthalpies by 0.05 eV per atom and volumes by 1.5% on average. Its competing phases and elements may have used any of our builds. Put on one zero, their energies agreed within 0.13 meV per atom in nine of ten, but about one magnetic run in fifty ended in another state."}, "notes": ["A learned potential took the relaxation's first steps, and DFT finished it. No distortion of lower symmetry was looked for, except any that an order of spins or orbitals brings, so the crystal may be unstable against one.", "The hull is built from a list of measured and predicted phases of these elements, in the same method. Most of those were relaxed by a learned potential and then loosely by DFT, which in a few left the potential's cell as it was.", "In our tests the cohesive energies of 22 transition metals missed by 0.4 eV per atom on average, and a compound carries its elements' errors in proportion.", "The states at the Fermi level are averaged over about 0.1 eV.", "A label such as Sc1 counts that element's sites, in the structure's order.", "The formation energy is relative to fcc Sr (ferromagnetic in r²SCAN, unlike the real metal; the moments lower that metal by about 8 meV per Sr atom), hcp Sc (ferromagnetic in r²SCAN, unlike the real metal; the moments lower that metal by about 40 meV per Sc atom) and tetragonal In.", "Our list of phases has no other structure of this formula, so none was compared."], "values": {"formation_energy_eV_per_atom": -0.503, "energy_above_hull_meV_per_atom": 54, "cohesive_energy_eV_per_atom": 3.49, "band_gap_eV": 0.0, "states_at_fermi_level_per_eV_per_atom": 0.63, "unenhanced_sommerfeld_coefficient_mJ_per_K2_per_mol_of_atoms": 1.49, "density_g_per_cm3": 5.76, "volume_Å3_per_atom": 24.24, "magnetic_order": "none", "dimensions_of_bonding": 3, "is_polar": false, "nearest_neighbours_Å": {"Sc–In": 3.08, "Sr–In": 3.47}, "neighbours": {"Sr": "8 In at 3.47 Å and 4 Sr at 3.64 Å", "Sc1": "8 In (4 at 3.08 and 4 at 3.09 Å) and 5 Sc (1 at 3.41 and 4 at 3.64 Å)", "Sc2": "8 In at 3.09 Å and 6 Sc (1 at 3.40, 1 at 3.41 and 4 at 3.64 Å)", "In1": "8 Sc at 3.09 Å and 6 In (2 at 3.40 and 4 at 3.64 Å)", "In2": "4 Sc at 3.08 Å, 5 In (1 at 3.40 and 4 at 3.64 Å) and 4 Sr at 3.47 Å", "In3": "8 Sc at 3.09 Å and 6 In (2 at 3.40 and 4 at 3.64 Å)"}, "lowest_mixture_of_other_formulas": [{"formula": "ScIn", "space_group": "P4/mmm", "share_of_atoms": 0.8, "formation_energy_eV_per_atom": -0.556, "structure_is_from": "the Materials Project"}, {"formula": "SrIn", "space_group": "Fdd2", "share_of_atoms": 0.2, "formation_energy_eV_per_atom": -0.564, "structure_is_from": "the Materials Project"}], "energy_above_that_mixture_meV_per_atom": 54}, "structure": {"cell": {"a": 3.645, "c": 18.253}, "sites": [["Sr", "1a", 0, 0, 0], ["Sc", "2g", 0, 0, 0.2199], ["Sc", "2g", 0, 0, 0.4068], ["In", "1d", 0.5, 0.5, 0.5], ["In", "2h", 0.5, 0.5, 0.1275], ["In", "2h", 0.5, 0.5, 0.3137]], "relaxed_in": "r²SCAN", "before_relaxation": {"source": "a calculated one from the Alexandria database", "space_group": "P4/mmm", "cell": {"a": 3.653, "c": 18.343}, "sites": [["Sr", "1a", 0, 0, 0], ["Sc", "2g", 0, 0, 0.2202], ["Sc", "2g", 0, 0, 0.4072], ["In", "1d", 0.5, 0.5, 0.5], ["In", "2h", 0.5, 0.5, 0.1268], ["In", "2h", 0.5, 0.5, 0.3139]]}}, "notes_on_the_results": {"notes": ["No lower state came from starting with parallel or opposed spins. The first, coarse run had moments, which died in the relaxation."]}, "run_times": {"relaxation_and_ground_state": ["The learned potential PET-MAD, first guess at the structure, which DFT may not use (10 atoms): 16 s on 4 vCPUs (AMD EPYC).", "r²SCAN single point, 11 runs: from 8 s (10 atoms, 128 k-points, light settings) to 41 s (10 atoms, 128 k-points, spin-polarised, light settings) on 4 vCPUs (AMD EPYC), summing to 3.5 min.", "r²SCAN single point, 3 runs (20 atoms, spin-polarised, light settings): from 12 s (81 k-points) to 28 s (98 k-points) on 16 vCPUs (AMD EPYC), summing to 67 s.", "r²SCAN relaxation, 2 runs (10 atoms, 162 k-points, spin-polarised, 4 steps): 17 to 23 s each on 16 vCPUs (AMD EPYC).", "r²SCAN single point with band energies (10 atoms, 256 k-points, bands at 124 k-points): 10 s on 16 vCPUs (AMD EPYC).", "Together these used 46 vCPU-minutes."]}}